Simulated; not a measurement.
{"formula": "Mg3Ag4Sn2", "space_group": "C2/m", "property": "orbital make-up of the electronic states", "method": {"name": "r²SCAN, with Löwdin's projections of the states", "program": "our DFT code", "known_error": "In our tests on 61 crystals, our DFT code and VASP agreed within 0.05 eV on a centre and 1 point on a share nine times in ten, but another choice of orbitals often changes a share by 10 to 60% of itself, and typically moves a centre by 0.1 eV, or by 0.3 for an early metal's d and 0.7 for a metal's p."}, "notes": ["Our DFT code projects the states on free atoms' orbitals, made orthogonal by Löwdin's method, and our own script averages over energy, so counts and shares are approximate.", "A shell's centre is the mean energy of the middle 80% of its filled states, over all its element's atoms, and its marks are the means around their 10% and 90% points. Its count includes its share of the bonds, so a formally empty shell has one too.", "Energies are from the Fermi level, and states are counted down to −12 eV, or −17 for Sn 5s and Sn 5p. A shell may have gaps between its marks, so its centre is a mean and needn't be a level. Weight in a distant band can pull a mark far out, and the centre too.", "Densities of states are of both spins, and are converged to about 5%, except beside narrow peaks and in dips. Those at the Fermi level are averaged over about 0.1 eV, so beside a steep edge they take in its tail.", "These states are calculated without spin–orbit coupling, which would split Sn 5p."], "caution": "Some of these results are doubtful; see the notes after them.", "values": {"filled_shells": {"Ag 4d": {"electrons_per_atom": 9.8, "centre_eV": -5.39, "lower_mark_eV": -6.2, "upper_mark_eV": -4.4}, "Sn 5s": {"electrons_per_atom": 1.7, "centre_eV": -7.66, "lower_mark_eV": -9.4, "upper_mark_eV": -2.4}, "Sn 5p": {"electrons_per_atom": 3.7, "centre_eV": -2.98, "lower_mark_eV": -6.1, "upper_mark_eV": -0.7}}, "states_at_the_fermi_level_per_eV_per_atom": 0.25, "mean_states_per_eV_per_atom_in_ranges_from_the_fermi_level": {"−1.5 to 0 eV": 0.33, "−0.3 to 0 eV": 0.27, "0 to 0.3 eV": 0.24, "0 to 1.5 eV": 0.27}, "shares_at_the_fermi_level_percent": {"Sn 5p": 38, "Ag 4d": 7, "Sn 5s": 4, "the rest": 51}, "states_at_the_fermi_level_per_eV_per_atom_of_its_element": {"Ag 4d": 0.038, "Sn 5s": 0.048, "Sn 5p": 0.42}}, "structure": {"cell": {"a": 9.324, "b": 4.564, "c": 8.926, "beta": 93.39}, "sites": [["Mg", "2a", 0, 0, 0], ["Mg", "4i", 0.3579, 0, 0.5657], ["Ag", "4i", 0.0783, 0, 0.6309], ["Ag", "4i", 0.2905, 0, 0.8889], ["Sn", "4i", 0.4035, 0, 0.1925]], "relaxed_in": "r²SCAN", "starting_structure": "a calculated one from the Alexandria database"}, "ground_state": {"method": "r²SCAN", "program": "our DFT code", "energy_above_hull_meV_per_atom": 105, "magnetic_order": "none"}, "notes_on_the_results": {"notes": ["Within 1.5 eV of the Fermi level the density of states, per eV and atom and averaged over about 0.1 eV, is highest (0.41) at the lower end of that range. Within 1.5 eV of the Fermi level it is lowest (0.23) at +0.30 eV.", "The rest of the states lies in shells that aren't named, such as most elements' outer s, or in no orbital, as between the atoms. At the Fermi level it is so large that the named shells are a poor description. Most metals' empty p shells aren't projected on, so their neighbours' counts and shares take in part of that weight."]}, "run_times": {"this_property": ["Our DFT code, r²SCAN single point with density of states (9 atoms, 324 k-points, 2,048-point k-mesh for the density of states): 71 s on 16 vCPUs (Intel Xeon)."]}}